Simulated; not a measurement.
{"formula": "In2Te3", "space_group": "Cc", "property": "Raman spectrum", "method": {"name": "harmonic modes at Γ, from force constants by displacements in r²SCAN+rVV10, and Born charges and Raman tensors by perturbation theory in r²SCAN, with Placzek's formula for a powder's areas at 532 nm and 300 K, off resonance", "program": "The DFT code, with our own scripts for the modes, their symmetries and their areas", "known_error": "In our tests on 40 insulators, half of 110 measured Raman lines were met within 1.4%, and nine in ten within 7%; the line of largest area was the one that is measured strongest in 8 of 10 crystals (whose spectra we took from memory), and no efficiency was set against a measured one."}, "notes": ["Strongest means of largest area. Widths aren't calculated, and a narrow line may stand taller.", "Only a few kinds of bond are examined in naming a mode's motion, so it may also stretch others.", "Stability away from Γ wasn't calculated.", "The values leave out spin–orbit coupling.", "The remaining notes are on the crystal's structure and ground state.", "Without spin–orbit coupling, a narrow gap in r²SCAN+rVV10 of a compound of Sb, Te, Hg or Tl can be too wide as well as too narrow.", "With spin–orbit coupling a gap in r²SCAN+rVV10 is usually too narrow, so it needn't be nearer the real one than the gap without."], "caution": "Some of these results are doubtful; see the notes after them.", "structure": {"cell": {"a": 13.137, "b": 7.614, "c": 8.373, "beta": 120.33}, "sites": [["In", "4a", 0, 0.0663, 0], ["In", "4a", 0.1612, 0.4068, 0.4978], ["Te", "4a", 0.0127, 0.4236, 0.1094], ["Te", "4a", 0.2194, 0.0806, 0.6531], ["Te", "4a", 0.3605, 0.3752, 0.1109]], "relaxed_in": "r²SCAN+rVV10", "starting_structure": "a calculated one from the Open Quantum Materials Database"}, "values": {"lines_allowed_by_symmetry": 27, "strongest_line_cm-1": 105, "strongest_line_percent_of_area": 60, "strongest_line_efficiency_1e-9_per_cm_per_sr": 25000, "total_efficiency_1e-9_per_cm_per_sr": 41000, "lines": [{"frequency_cm-1": 28, "symmetry": "A′", "area_percent_of_strongest": null, "kinetic_energy_and_motion": "Te 73%, In 27%"}, {"frequency_cm-1": 33, "symmetry": "A″", "area_percent_of_strongest": null, "kinetic_energy_and_motion": "Te 65%, In 35%"}, {"frequency_cm-1": 35, "symmetry": "A′", "area_percent_of_strongest": null, "kinetic_energy_and_motion": "Te 69%, In 31%"}, {"frequency_cm-1": 41, "symmetry": "A″", "area_percent_of_strongest": null, "kinetic_energy_and_motion": "Te 77%, In 23%"}, {"frequency_cm-1": 47, "symmetry": "A″", "area_percent_of_strongest": null, "kinetic_energy_and_motion": "Te 54%, In 46%"}, {"frequency_cm-1": 50, "symmetry": "A′", "area_percent_of_strongest": 13, "kinetic_energy_and_motion": "In 52%, Te 48%"}, {"frequency_cm-1": 60, "symmetry": "A′", "area_percent_of_strongest": 7, "kinetic_energy_and_motion": "Te 61%, In 39%"}, {"frequency_cm-1": 62, "symmetry": "A″", "area_percent_of_strongest": 8, "kinetic_energy_and_motion": "Te 65%, In 35%"}, {"frequency_cm-1": 65, "symmetry": "A′", "area_percent_of_strongest": 9, "kinetic_energy_and_motion": "Te 55%, In 45%"}, {"frequency_cm-1": 68, "symmetry": "A″", "area_percent_of_strongest": 2, "kinetic_energy_and_motion": "Te 58%, In 42%"}, {"frequency_cm-1": 78, "symmetry": "A″", "area_percent_of_strongest": "<1", "kinetic_energy_and_motion": "Te 63%, In 37%"}, {"frequency_cm-1": 105, "symmetry": "A′", "area_percent_of_strongest": 100, "kinetic_energy_and_motion": "Te 93%"}, {"frequency_cm-1": 125, "symmetry": "A″", "area_percent_of_strongest": 4, "kinetic_energy_and_motion": "Te 93%"}, {"frequency_cm-1": 129, "symmetry": "A″", "area_percent_of_strongest": "<1", "kinetic_energy_and_motion": "Te 95%"}, {"frequency_cm-1": 130, "symmetry": "A′", "area_percent_of_strongest": 1, "kinetic_energy_and_motion": "Te 96%"}, {"frequency_cm-1": 140, "symmetry": "A′", "area_percent_of_strongest": 2, "kinetic_energy_and_motion": "Te 50%, In 50%; stretches In–Te"}, {"frequency_cm-1": 143, "symmetry": "A′", "area_percent_of_strongest": 2, "kinetic_energy_and_motion": "Te 62%, In 38%; stretches In–Te"}, {"frequency_cm-1": 145, "symmetry": "A″", "area_percent_of_strongest": "<1", "kinetic_energy_and_motion": "Te 54%, In 46%; stretches In–Te"}, {"frequency_cm-1": 146, "symmetry": "A″", "area_percent_of_strongest": "<1", "kinetic_energy_and_motion": "In 57%, Te 43%; stretches In–Te"}, {"frequency_cm-1": 155, "symmetry": "A′", "area_percent_of_strongest": "<1", "kinetic_energy_and_motion": "In 53%, Te 47%; stretches In–Te"}, {"frequency_cm-1": 157, "symmetry": "A″", "area_percent_of_strongest": 1, "kinetic_energy_and_motion": "In 56%, Te 44%; stretches In–Te"}, {"frequency_cm-1": 160, "symmetry": "A′", "area_percent_of_strongest": 1, "kinetic_energy_and_motion": "In 59%, Te 41%; stretches In–Te"}, {"frequency_cm-1": 161, "symmetry": "A″", "area_percent_of_strongest": "<1", "kinetic_energy_and_motion": "In 57%, Te 43%; stretches In–Te"}, {"frequency_cm-1": 183, "symmetry": "A″", "area_percent_of_strongest": 1, "kinetic_energy_and_motion": "In 57%, Te 43%; stretches In–Te"}, {"frequency_cm-1": 183, "symmetry": "A′", "area_percent_of_strongest": 1, "kinetic_energy_and_motion": "In 56%, Te 44%; stretches In–Te"}, {"frequency_cm-1": 190, "symmetry": "A″", "area_percent_of_strongest": 3, "kinetic_energy_and_motion": "In 60%, Te 40%; stretches In–Te"}, {"frequency_cm-1": 191, "symmetry": "A′", "area_percent_of_strongest": 7, "kinetic_energy_and_motion": "In 63%, Te 37%; stretches In–Te"}], "optical_modes_by_where_symmetry_allows_them": {"Raman and infrared": "13A′ + 14A″"}, "mean_electronic_permittivity": 8.87}, "ground_state": {"method": "r²SCAN+rVV10", "program": "dft", "energy_above_hull_meV_per_atom": 7, "magnetic_order": "none"}, "notes_on_the_results": {"notes": ["Its lines under 50 cm⁻¹ aren't counted among the strongest, in the shares or in the efficiencies. They lie close to the laser's own line, and their areas go nearly as the inverse square of an unsure frequency. As calculated, and in percent of the strongest line above 50 cm⁻¹, those areas are 46 at 28, 2 at 33, 22 at 35, 3 at 41 and 1 at 47 cm⁻¹.", "In the vibration at 105 cm⁻¹, with the largest move of an atom taken as 0.1 Å, the first-order changes of length include +0.02 to +0.08 Å for In–Te (2.73 to 2.86 Å long, and changing most at 2.86).", "For the three strongest lines above 50 cm⁻¹, the sites with at least 15% of the kinetic energy are: Te3 (32%), Te2 (31%) and Te1 (29%) in the A′ line at 105 cm⁻¹; In2 (35%), Te1 (25%), Te3 (21%) and In1 (17%) in the A′ line at 50 cm⁻¹; In1 (23%), In2 (22%), Te3 (21%), Te1 (18%) and Te2 (16%) in the A′ line at 65 cm⁻¹. An element's sites are numbered in the structure's order.", "With a least direct gap of only 0.87 eV in r²SCAN+rVV10, the Raman strengths are rough, and in our test a gap of 1.2 eV gave ZnO the wrong strongest line. They grow fast as a gap narrows, so any error in the gap shows in them, and a laser of 2.33 eV that is near the real gap, or above it, gives other strengths, by resonance.", "Polar modes are given at their transverse frequencies, with only the Raman area that is scattered within about 15 cm⁻¹ of those. Their longitudinal and oblique waves scatter at other frequencies, up to 197 cm⁻¹, and are left out of the lines, the total and the shares.", "The remaining notes are on the crystal's structure and ground state.", "The crystal lies 7 meV per atom above another structure of this formula, one from our own calculations in space group Cc too but with its atoms arranged differently."]}, "run_times": {"this_property": ["r²SCAN+rVV10 finite-difference Γ-point phonons with their ground state (10 atoms, 64 k-points): 2.5 min on 16 vCPUs (AMD EPYC).", "r²SCAN DFPT permittivity and Born charges with their ground state (10 atoms, 64 k-points, further k-points of its own for the field's response): 99 s on 16 vCPUs (AMD EPYC).", "r²SCAN DFPT Raman tensors and χ⁽²⁾ with their ground state (10 atoms, 3×3×3 k-mesh, 252-point k-mesh for the density and further k-points of its own for the field's response): 30 min on 16 vCPUs (Intel Xeon).", "Together these used 9.1 vCPU-hours."]}}